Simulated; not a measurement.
{"title": "The residual resistivity of CoSi (B20) with C on sites of Si, 12.0 for each 100 of all its sites, which is 24% of its Si sites", "composition, at.%": {"Co": 50.0, "Si": 38.0, "C": 12.0}, "the perfect crystal": "CoSi (B20), P2_13 (198)", "series": ["The residual resistivity of CoSi (B20) with C on sites of Si", "The residual resistivity of CoSi (B20) with defects, about 12 for each 100 of all the crystal's sites", "The residual resistivity of silicides with C on sites of Si, about 12 for each 100 of all the crystal's sites"], "method": "The Kubo–Greenwood formula, summed by our own script on the levels and velocities of plane-wave PAW DFT in VASP 6.6.1, in r²SCAN, PBEsol and LDA, all on structures that PBEsol relaxed at 520 eV on 2×2×2 k-points. Each method has one self-consistent run on each cell, on 8 other inequivalent k-points, at 400 eV, with a Gaussian smearing of 0.1 eV and the PBE PAW datasets C, Si and Co. These cells have no spin, since PBEsol, begun with parallel moments, had kept none over 0.15 μB by the end of its relaxation, though its iterations can lose weak ones. A periodic cell conducts perfectly by itself, so each one's conductivity, as a mean over directions, was summed with an added scattering rate η of 0.1 to 0.5 eV (a Lorentzian's half width), and fitted to 1/(ρ + aη) + cη. The result is the cells' mean ρ, and the extrapolation is our own. The atoms are at rest, so it leaves out phonons, as well as grain boundaries, surfaces, spin–orbit coupling and localisation beyond the cell.", "structures found by": "Three supercells of different shapes each had 96 Co and 96 Si sites. In each, 23 random Si atoms were replaced by C. Each cell was shaken and relaxed on the learned potential PET-MAD, and PBEsol then relaxed its atoms and its cell. The disorder is frozen in, and wasn't annealed. We didn't calculate whether the crystal would hold so much, or would hold it in this form, so a real film may instead have other defects, clusters or a second phase.", "our tests": "We compared about 680 of our results with about 3 defects for each 100 sites, in PBEsol, with the dilute limit by another method and program, which they needn't match exactly. In hosts with ample carriers, about 530 defects with no spin gave a median of 0.99 times that limit, with four fifths between 0.78 and 1.22 times, and all between 0.3 and 2.5. Another 70 weak scatterers, whose limit is under 5 µΩ·cm, gave 0.8 to 2.3 times, and 34 that were run with spin 0.2 to 1.9. In semimetals and other hosts with few carriers, 46 gave 0.1 to 3.3 times. That leaves out the cases that we call unresolved and ten whose guests lay in another place, and no larger amount was compared. The functionals share these errors, so their spread is no bound on them.", "lab check": "This method narrowly passed its lab check on crystals. r²SCAN (or PBEsol, for three with moments) was off by a factor of 1.32 on average, where our limit for passing is 1.35, against the measured residual resistivities of 21 crystals with 2 to 26% of vacancies or solutes. It gave 0.6 to 1.3 times the measured value, but 3.5 times for one nitride whose perfect crystal is unstable. It put in the right order all ten pairs that differ only in amount, and whose measured values differ by over 20%. None had interstitials or exchanged atoms, and none was of NiAl, TiN, Ru, Mo, Rh or Ir.", "doubts": ["Some of these results are doubtful; see the notes after them."], "the methods' range, as % of their mean": 9, "the first cell": {"vectors, Å": [[-0.004, -8.714, -8.727], [0.036, -8.586, 8.6], [-13.022, 0.024, -0.031]], "atoms, Å": [["C", -7.34, -10.05, 0.66], ["C", -5.23, -5.04, -0.89], ["C", -5.73, -7.81, -3.0], ["C", -7.34, -5.61, 0.72], ["C", -7.33, -10.07, 5.11], ["C", -5.23, -5.22, -4.98], ["C", -7.9, -7.34, -5.63], ["C", -1.34, -12.36, 1.17], ["C", -3.51, -11.53, 2.78], ["C", -1.24, -8.07, -3.01], ["C", -3.46, -7.25, 2.91], ["C", -0.74, -13.83, -1.08], ["C", -1.38, -3.5, -3.07], ["C", -1.35, -3.44, 1.28], ["C", -3.55, -11.44, -5.79], ["C", -3.56, -7.34, -5.59], ["C", -9.97, -12.2, 1.21], ["C", -12.16, -11.72, 2.82], ["C", -10.09, -7.83, -3.07], ["C", -12.22, -7.14, -1.42], ["C", -11.79, -7.24, 7.17], ["C", -10.02, -3.53, 1.37], ["C", -11.94, -14.35, 0.59], ["Si", -5.07, -9.25, 3.64], ["Si", -5.78, -12.21, 1.53], ["Si", -8.06, -11.56, 2.76], ["Si", -7.99, -7.09, -1.47], ["Si", -7.3, -5.79, -3.6], ["Si", -5.01, -4.93, 3.64], ["Si", -5.71, -7.94, 1.49], ["Si", -7.93, -7.26, 2.72], ["Si", -5.0, -13.61, -0.76], ["Si", -5.75, -7.89, 5.76], ["Si", -7.92, -7.16, 7.09], ["Si", -7.16, -5.78, 4.97], ["Si", -5.02, -0.69, -0.66], ["Si", -5.88, -3.63, -2.85], ["Si", -8.03, -2.88, -1.48], ["Si", -5.09, -9.38, -5.05], ["Si", -5.69, -3.76, 1.45], ["Si", -8.0, -11.57, -5.87], ["Si", -7.15, -1.53, 0.75], ["Si", -4.95, -9.2, -0.74], ["Si", -5.83, -12.26, -2.91], ["Si", -8.03, -11.51, -1.52], ["Si", -7.22, -10.13, -3.69], ["Si", -5.79, -8.0, -7.18], ["Si", -7.05, -14.49, 0.66], ["Si", -0.64, -9.38, 3.54], ["Si", -2.76, -10.09, 0.69], ["Si", -0.69, -5.01, -0.79], ["Si", -3.51, -7.02, -1.55], ["Si", -3.05, -5.77, -3.93], ["Si", -0.72, -4.85, 3.55], ["Si", -1.36, -7.93, 1.42], ["Si", -2.71, -5.82, 0.63], ["Si", -1.44, -7.86, 5.75], ["Si", -3.61, -15.75, -1.6], ["Si", -2.82, -5.63, 4.93], ["Si", -0.66, -9.18, 7.9], ["Si", -3.63, -2.83, -1.61], ["Si", -2.9, -9.97, 4.92], ["Si", -0.72, -9.35, -5.18], ["Si", -2.87, -1.46, 0.69], ["Si", -0.6, -9.33, -0.77], ["Si", -1.48, -12.22, -2.97], ["Si", -3.59, -11.39, -1.55], ["Si", -2.86, -10.0, -3.75], ["Si", -0.78, -5.1, -4.99], ["Si", -1.5, -7.99, -7.3], ["Si", -2.84, -14.41, 0.63], ["Si", -9.36, -9.38, 3.46], ["Si", -11.56, -10.19, 0.56], ["Si", -9.39, -5.01, -0.78], ["Si", -11.63, -5.86, -3.72], ["Si", -9.3, -4.99, 3.57], ["Si", -10.12, -7.98, 1.35], ["Si", -12.3, -7.09, 2.73], ["Si", -11.51, -5.72, 0.57], ["Si", -9.38, -13.8, -0.69], ["Si", -10.09, -7.96, 5.67], ["Si", -11.51, -5.76, 4.93], ["Si", -9.32, -0.76, -0.7], ["Si", -10.27, -3.66, -2.91], ["Si", -12.38, -2.82, -1.51], ["Si", -11.54, -10.06, 4.88], ["Si", -9.41, -9.41, -5.12], ["Si", -12.34, -11.48, -5.95], ["Si", -11.59, -1.41, 0.6], ["Si", -9.41, -9.32, -0.85], ["Si", -10.22, -12.41, -2.87], ["Si", -12.32, -11.54, -1.65], ["Si", -11.51, -10.12, -3.77], ["Si", -9.45, -5.04, -5.06], ["Si", -10.14, -8.0, -7.26], ["Si", -12.28, -7.14, -5.96], ["Co", -8.18, -12.47, 0.61], ["Co", -7.14, -9.39, 2.43], ["Co", -4.68, -10.33, 1.76], ["Co", -6.22, -11.1, 3.9], ["Co", -8.26, -8.02, -3.83], ["Co", -7.1, -4.92, -1.51], ["Co", -5.06, -5.92, -2.68], ["Co", -6.02, -6.65, -0.3], ["Co", -8.0, -8.26, 0.47], ["Co", -7.11, -5.01, 2.6], ["Co", -4.52, -6.06, 1.85], ["Co", -5.89, -7.07, 3.67], ["Co", -7.96, -8.22, 4.82], ["Co", -7.1, -13.61, -1.58], ["Co", -4.93, -14.44, -2.9], ["Co", -5.81, -15.75, -0.75], ["Co", -8.18, -3.76, -3.7], ["Co", -7.1, -9.32, 6.91], ["Co", -4.92, -10.12, 5.8], ["Co", -5.91, -2.77, -0.62], ["Co", -8.14, -3.79, 0.66], ["Co", -7.2, -9.19, -5.89], ["Co", -4.8, -1.68, 1.68], ["Co", -5.94, -11.47, -5.05], ["Co", -8.05, -12.4, -3.75], ["Co", -6.83, -8.9, -1.86], ["Co", -4.94, -10.19, -2.82], ["Co", -6.13, -11.1, -0.43], ["Co", -7.99, -8.18, -8.14], ["Co", -6.9, -13.55, 2.79], ["Co", -4.63, -14.68, 2.04], ["Co", -6.07, -7.11, -4.81], ["Co", -3.79, -12.32, 0.47], ["Co", -2.75, -9.04, 2.74], ["Co", -0.35, -10.86, 1.74], ["Co", -1.74, -11.39, 3.82], ["Co", -3.96, -7.95, -3.79], ["Co", -2.48, -4.68, -2.04], ["Co", -0.51, -6.34, -2.68], ["Co", -1.46, -7.13, -0.63], ["Co", -3.65, -8.01, 0.52], ["Co", -2.65, -4.3, 2.36], ["Co", -0.57, -5.78, 1.52], ["Co", -1.61, -6.99, 3.6], ["Co", -3.66, -7.83, 4.77], ["Co", -2.67, -13.54, -1.62], ["Co", -0.63, -14.44, -2.89], ["Co", -1.49, -15.57, -0.78], ["Co", -4.06, -12.45, 4.39], ["Co", -2.76, -9.17, 7.04], ["Co", -0.66, -10.25, 5.79], ["Co", -1.6, -2.79, -0.52], ["Co", -3.98, -4.12, 0.13], ["Co", -2.91, -9.12, -5.92], ["Co", -0.69, -1.56, 1.48], ["Co", -1.66, -11.34, -5.07], ["Co", -3.69, -12.24, -3.96], ["Co", -2.63, -9.07, -1.76], ["Co", -0.58, -10.14, -2.85], ["Co", -1.54, -11.39, -0.57], ["Co", -3.71, -16.63, 0.5], ["Co", -2.56, -13.1, 2.42], ["Co", -0.6, -14.54, 1.53], ["Co", -1.7, -7.23, -4.85], ["Co", -12.76, -12.72, 0.19], ["Co", -11.5, -9.24, 2.62], ["Co", -9.28, -10.33, 1.33], ["Co", -10.42, -11.46, 3.5], ["Co", -12.54, -8.08, -3.93], ["Co", -11.55, -4.95, -1.63], ["Co", -9.44, -5.99, -2.86], ["Co", -10.29, -7.05, -0.72], ["Co", -12.31, -7.97, 0.39], ["Co", -11.24, -4.71, 2.49], ["Co", -9.12, -5.93, 1.4], ["Co", -10.19, -7.09, 3.58], ["Co", -12.39, -7.93, 4.87], ["Co", -11.6, -14.08, -1.41], ["Co", -9.28, -5.84, 5.8], ["Co", -10.07, -15.9, -0.81], ["Co", -12.51, -12.28, 4.75], ["Co", -11.47, -9.13, 7.02], ["Co", -9.24, -10.17, 5.73], ["Co", -10.26, -2.86, -0.52], ["Co", -12.58, -3.63, 0.59], ["Co", -11.51, -9.29, -6.03], ["Co", -9.36, -1.68, 1.51], ["Co", -10.22, -11.5, -5.02], ["Co", -12.37, -12.36, -3.85], ["Co", -11.34, -8.81, -1.92], ["Co", -9.33, -10.26, -2.83], ["Co", -10.27, -11.58, -0.63], ["Co", -12.27, -16.39, 0.27], ["Co", -11.26, -13.32, 2.09], ["Co", -8.89, -14.82, 1.79], ["Co", -10.31, -7.18, -4.91]]}, "notes_on_the_results": {"doubts": ["The perfect crystal should give zero, but gives 370 µΩ·cm in r²SCAN, 310 µΩ·cm in PBEsol and 290 µΩ·cm in LDA, as the fit can take low transitions between a crystal's own bands for scattering. So the method may not resolve this value, which could be much too high.", "The perfect crystal has few or slow carriers, which so few k-points sample poorly, so with few or weak defects the value may be off severalfold.", "In the relaxation up to 12 of a cell's atoms on sites moved by over 0.6 Å, so many of its defects may have changed their form, and the name says only how they began.", "A relaxation stopped early, with forces of up to 0.09 eV/Å and pressures of up to 0.4 GPa."]}, "run_times": ["relaxations with the learned potential PET-MAD, and not DFT, 4 runs (192 atoms): 34 to 147 s each on 4 vCPUs (AMD EPYC).", "PBEsol test for moments, in VASP, 4 runs (192 atoms): 1,025 to 1,821 s each on 32 vCPUs (AMD EPYC, Intel Xeon).", "PBEsol relaxation, in VASP, 9 runs (192 atoms): 610 to 5,749 s each on 32 vCPUs (AMD EPYC, Intel Xeon).", "r²SCAN single point with optical matrix elements, in VASP, 6 runs (192 atoms): 1,441 to 3,718 s each on 32 vCPUs (AMD EPYC).", "PBEsol single point with optical matrix elements, in VASP, 6 runs (192 atoms): 1,118 to 3,252 s each on 32 vCPUs (AMD EPYC, Intel Xeon).", "LDA single point with optical matrix elements, in VASP, 6 runs (192 atoms): 1,135 to 3,025 s each on 32 vCPUs (AMD EPYC, Intel Xeon)."]}